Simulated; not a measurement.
{"series": "Ions by the loss of F from MF2Cl2, in the gas", "what_changes": "the central atom, M", "about": "These values are gathered from the members' own records, and the series may have further members that aren't given here. A pair of members is compared in the methods that have both. The methods disagree on it if two put it in opposite orders, each by more than any stated margin, and it's otherwise too close to tell if one is within that margin. Signs are counted likewise. A percentage is null where the mean size is within the margin. Agreement between methods doesn't show that they're right.", "quantities": [{"quantity": "the threshold at 0 K of dissociative attachment, with the electron on what is lost, in eV", "methods_and_checks": ["A threshold is the least energy that an electron has to bring for the parts at rest, with no barrier or resonance calculated, and a negative one means that the step gives out energy. Single points in PySCF, in a triple-zeta basis with diffuse functions (quadruple zeta for CCSD(T)), on ωB97X-D3(BJ) structures, with a shared spin–orbit shift and, unless the value is vertical, zero-point energy. A member may never have been made. Each ion has the lowest form that any start reached. Other isomers weren't searched for, and may lie lower. Thresholds of attachment aren't checked against measurements."], "members": [{"member": "e⁻ + TiF2Cl2 → TiFCl2 + F⁻", "ωB97M-V": 1.99, "PBE0-D3(BJ)": 2.16, "r²SCAN-D4": 2.54, "B2GP-PLYP-D3(BJ)": 2.2, "CCSD(T)": 2.26}, {"member": "e⁻ + ZrF2Cl2 → ZrFCl2 + F⁻", "ωB97M-V": 3.21, "PBE0-D3(BJ)": 3.21, "r²SCAN-D4": 3.3, "B2GP-PLYP-D3(BJ)": 3.2, "CCSD(T)": 3.25}, {"member": "e⁻ + HfF2Cl2 → HfFCl2 + F⁻", "ωB97M-V": 3.55, "PBE0-D3(BJ)": 3.51, "r²SCAN-D4": 3.59, "B2GP-PLYP-D3(BJ)": 3.52, "CCSD(T)": 3.55}, {"member": "e⁻ + NbF2Cl2 → NbFCl2 + F⁻", "ωB97M-V": 2.2, "PBE0-D3(BJ)": 2.25, "r²SCAN-D4": 2.4, "B2GP-PLYP-D3(BJ)": 2.22, "CCSD(T)": 2.21}, {"member": "e⁻ + TaF2Cl2 → TaFCl2 + F⁻", "note": "The triplet of TaFCl2 lies too close to its singlet to be sure of its spin. In ωB97M-V, TaFCl2 is a mixture of spins (⟨S²⟩ is 0.29, against 0.00 for a pure singlet), and no energy is corrected for that.", "ωB97M-V": 2.44, "PBE0-D3(BJ)": 2.58, "r²SCAN-D4": 2.68, "B2GP-PLYP-D3(BJ)": 2.49, "CCSD(T)": 2.43}, {"member": "e⁻ + MoF2Cl2 → MoFCl2 + F⁻", "ωB97M-V": 1.22, "PBE0-D3(BJ)": 1.31, "r²SCAN-D4": 1.54, "B2GP-PLYP-D3(BJ)": 1.26, "CCSD(T)": 1.2}, {"member": "e⁻ + WF2Cl2 → WFCl2 + F⁻", "ωB97M-V": 1.69, "PBE0-D3(BJ)": 1.7, "r²SCAN-D4": 1.88, "B2GP-PLYP-D3(BJ)": 1.68, "CCSD(T)": 1.59}, {"member": "e⁻ + RuF2Cl2 → RuFCl2 + F⁻", "note": "The methods disagree on the spin of RuF2Cl2: the quintet is lower in PBE0-D3(BJ), r²SCAN-D4 and B2GP-PLYP-D3(BJ), by up to 0.23 eV. The relaxed RuF2Cl2 is taken as the triplet in every method. The singlet of RuF2Cl2 lies too close to its triplet to be sure of its spin. Its own record has more doubts.", "ωB97M-V": -0.26, "PBE0-D3(BJ)": -0.13, "r²SCAN-D4": 0.11, "B2GP-PLYP-D3(BJ)": -0.16, "CCSD(T)": -0.24}, {"member": "e⁻ + IrF2Cl2 → IrFCl2 + F⁻", "ωB97M-V": -0.09, "PBE0-D3(BJ)": 0.15, "r²SCAN-D4": 0.52, "B2GP-PLYP-D3(BJ)": -0.04, "CCSD(T)": -0.06}, {"member": "e⁻ + CF2Cl2 → CFCl2 + F⁻", "ωB97M-V": 1.61, "PBE0-D3(BJ)": 1.51, "r²SCAN-D4": 1.46, "B2GP-PLYP-D3(BJ)": 1.42, "CCSD(T)": 1.56}, {"member": "e⁻ + SiF2Cl2 → SiFCl2 + F⁻", "ωB97M-V": 3.44, "PBE0-D3(BJ)": 3.26, "r²SCAN-D4": 3.3, "B2GP-PLYP-D3(BJ)": 3.33, "CCSD(T)": 3.49}, {"member": "e⁻ + GeF2Cl2 → GeFCl2 + F⁻", "ωB97M-V": 1.79, "PBE0-D3(BJ)": 1.76, "r²SCAN-D4": 1.78, "B2GP-PLYP-D3(BJ)": 1.81, "CCSD(T)": 1.96}, {"member": "e⁻ + SnF2Cl2 → SnFCl2 + F⁻", "ωB97M-V": 1.25, "PBE0-D3(BJ)": 1.2, "r²SCAN-D4": 1.23, "B2GP-PLYP-D3(BJ)": 1.19, "CCSD(T)": 1.37}], "agreement": {"margin": 0.05, "all methods": {"on_each_member's_sign": {"agree": 11, "disagree": 2}, "on_each_pair's_order": {"agree": 72, "disagree": 4, "too_close_to_tell": 2}}, "PBE0-D3(BJ) against ωB97M-V": {"on_each_member's_sign": {"agree": 12, "disagree": 1}, "on_each_pair's_order": {"agree": 76, "disagree": 0, "too_close_to_tell": 2}, "mean_difference": 0.0331, "mean_absolute_difference_as_percent_of_the_mean_size": 5.0, "mean_absolute_difference_in_changes_between_members_as_percent_of_their_mean_size": 10.1}, "r²SCAN-D4 against ωB97M-V": {"on_each_member's_sign": {"agree": 11, "disagree": 2}, "on_each_pair's_order": {"agree": 73, "disagree": 3, "too_close_to_tell": 2}, "mean_difference": 0.176, "mean_absolute_difference_as_percent_of_the_mean_size": 11.8, "mean_absolute_difference_in_changes_between_members_as_percent_of_their_mean_size": 20.7}, "B2GP-PLYP-D3(BJ) against ωB97M-V": {"on_each_member's_sign": {"agree": 12, "disagree": 0, "too_close_to_tell": 1}, "on_each_pair's_order": {"agree": 76, "disagree": 0, "too_close_to_tell": 2}, "mean_difference": 0.00615, "mean_absolute_difference_as_percent_of_the_mean_size": 3.6, "mean_absolute_difference_in_changes_between_members_as_percent_of_their_mean_size": 8.0}, "CCSD(T) against ωB97M-V": {"on_each_member's_sign": {"agree": 13, "disagree": 0}, "on_each_pair's_order": {"agree": 75, "disagree": 0, "too_close_to_tell": 3}, "mean_difference": 0.0408, "mean_absolute_difference_as_percent_of_the_mean_size": 3.6, "mean_absolute_difference_in_changes_between_members_as_percent_of_their_mean_size": 7.8}}}, {"quantity": "the threshold at 0 K of dissociative ionisation, in eV", "methods_and_checks": ["A threshold is the least energy that an electron has to bring for the parts at rest, with no barrier or resonance calculated, and a negative one means that the step gives out energy. Single points in PySCF, in a triple-zeta basis with diffuse functions (quadruple zeta for CCSD(T)), on ωB97X-D3(BJ) structures, with a shared spin–orbit shift and, unless the value is vertical, zero-point energy. A member may never have been made. Each ion has the lowest form that any start reached. Other isomers weren't searched for, and may lie lower. The check that follows covers only the members that are marked as within it. On 16 measured thresholds of dissociative ionisation (of halomethanes, three hydrides and three carbonyls), ωB97M-V is off by a mean of 0.25 eV (2.1%), which passes the limit of 3% that was set beforehand, as do its trends."], "members": [{"member": "e⁻ + TiF2Cl2 → TiFCl2⁺ + F + 2 e⁻", "ωB97M-V": 14.62, "PBE0-D3(BJ)": 14.5, "r²SCAN-D4": 14.63, "B2GP-PLYP-D3(BJ)": 14.54, "CCSD(T)": 14.66}, {"member": "e⁻ + ZrF2Cl2 → ZrFCl2⁺ + F + 2 e⁻", "ωB97M-V": 14.45, "PBE0-D3(BJ)": 14.3, "r²SCAN-D4": 14.4, "B2GP-PLYP-D3(BJ)": 14.45, "CCSD(T)": 14.52}, {"member": "e⁻ + HfF2Cl2 → HfFCl2⁺ + F + 2 e⁻", "ωB97M-V": 14.74, "PBE0-D3(BJ)": 14.58, "r²SCAN-D4": 14.75, "B2GP-PLYP-D3(BJ)": 14.74, "CCSD(T)": 14.78}, {"member": "e⁻ + NbF2Cl2 → NbFCl2⁺ + F + 2 e⁻", "ωB97M-V": 13.81, "PBE0-D3(BJ)": 13.67, "r²SCAN-D4": 13.73, "B2GP-PLYP-D3(BJ)": 13.7, "CCSD(T)": 13.74}, {"member": "e⁻ + TaF2Cl2 → TaFCl2⁺ + F + 2 e⁻", "ωB97M-V": 13.64, "PBE0-D3(BJ)": 13.49, "r²SCAN-D4": 13.62, "B2GP-PLYP-D3(BJ)": 13.54, "CCSD(T)": 13.56}, {"member": "e⁻ + MoF2Cl2 → MoFCl2⁺ + F + 2 e⁻", "ωB97M-V": 13.73, "PBE0-D3(BJ)": 13.61, "r²SCAN-D4": 13.71, "B2GP-PLYP-D3(BJ)": 13.62, "CCSD(T)": 13.65}, {"member": "e⁻ + WF2Cl2 → WFCl2⁺ + F + 2 e⁻", "note": "The singlet of WFCl2⁺ lies too close to its triplet to be sure of its spin.", "ωB97M-V": 13.37, "PBE0-D3(BJ)": 13.2, "r²SCAN-D4": 13.29, "B2GP-PLYP-D3(BJ)": 13.24, "CCSD(T)": 13.26}, {"member": "e⁻ + RuF2Cl2 → RuFCl2⁺ + F + 2 e⁻", "note": "The methods disagree on the spin of RuF2Cl2: the quintet is lower in PBE0-D3(BJ), r²SCAN-D4 and B2GP-PLYP-D3(BJ), by up to 0.23 eV. The relaxed RuF2Cl2 is taken as the triplet in every method. The singlet of RuF2Cl2 lies too close to its triplet to be sure of its spin. Its own record has more doubts.", "ωB97M-V": 13.1, "PBE0-D3(BJ)": 12.91, "r²SCAN-D4": 12.98, "B2GP-PLYP-D3(BJ)": 12.82, "CCSD(T)": 12.97}, {"member": "e⁻ + IrF2Cl2 → IrFCl2⁺ + F + 2 e⁻", "note": "The methods disagree on the spin of IrFCl2⁺: the quartet is lower in r²SCAN-D4, by up to 0.03 eV. The relaxed IrFCl2⁺ is taken as the doublet in every method.", "ωB97M-V": 13.19, "PBE0-D3(BJ)": 13.13, "r²SCAN-D4": 13.36, "B2GP-PLYP-D3(BJ)": 12.98, "CCSD(T)": 13.11}, {"member": "e⁻ + CF2Cl2 → CFCl2⁺ + F + 2 e⁻", "note": "It's within the check.", "ωB97M-V": 13.04, "PBE0-D3(BJ)": 12.96, "r²SCAN-D4": 12.97, "B2GP-PLYP-D3(BJ)": 12.95, "CCSD(T)": 13.11}, {"member": "e⁻ + SiF2Cl2 → SiFCl2⁺ + F + 2 e⁻", "ωB97M-V": 14.82, "PBE0-D3(BJ)": 14.74, "r²SCAN-D4": 14.86, "B2GP-PLYP-D3(BJ)": 14.82, "CCSD(T)": 14.95}, {"member": "e⁻ + GeF2Cl2 → GeFCl2⁺ + F + 2 e⁻", "ωB97M-V": 14.01, "PBE0-D3(BJ)": 13.9, "r²SCAN-D4": 14.06, "B2GP-PLYP-D3(BJ)": 14.02, "CCSD(T)": 14.13}, {"member": "e⁻ + SnF2Cl2 → SnFCl2⁺ + F + 2 e⁻", "ωB97M-V": 13.63, "PBE0-D3(BJ)": 13.49, "r²SCAN-D4": 13.67, "B2GP-PLYP-D3(BJ)": 13.6, "CCSD(T)": 13.73}], "agreement": {"margin": 0.05, "all methods": {"on_each_member's_sign": {"agree": 13, "disagree": 0}, "on_each_pair's_order": {"agree": 71, "disagree": 3, "too_close_to_tell": 4}}, "PBE0-D3(BJ) against ωB97M-V": {"on_each_member's_sign": {"agree": 13, "disagree": 0}, "on_each_pair's_order": {"agree": 76, "disagree": 0, "too_close_to_tell": 2}, "mean_difference": -0.128, "mean_absolute_difference_as_percent_of_the_mean_size": 0.9, "mean_absolute_difference_in_changes_between_members_as_percent_of_their_mean_size": 6.1}, "r²SCAN-D4 against ωB97M-V": {"on_each_member's_sign": {"agree": 13, "disagree": 0}, "on_each_pair's_order": {"agree": 73, "disagree": 1, "too_close_to_tell": 4}, "mean_difference": -0.00923, "mean_absolute_difference_as_percent_of_the_mean_size": 0.4, "mean_absolute_difference_in_changes_between_members_as_percent_of_their_mean_size": 11.6}, "B2GP-PLYP-D3(BJ) against ωB97M-V": {"on_each_member's_sign": {"agree": 13, "disagree": 0}, "on_each_pair's_order": {"agree": 74, "disagree": 1, "too_close_to_tell": 3}, "mean_difference": -0.0869, "mean_absolute_difference_as_percent_of_the_mean_size": 0.6, "mean_absolute_difference_in_changes_between_members_as_percent_of_their_mean_size": 13.3}, "CCSD(T) against ωB97M-V": {"on_each_member's_sign": {"agree": 13, "disagree": 0}, "on_each_pair's_order": {"agree": 73, "disagree": 2, "too_close_to_tell": 3}, "mean_difference": 0.00154, "mean_absolute_difference_as_percent_of_the_mean_size": 0.6, "mean_absolute_difference_in_changes_between_members_as_percent_of_their_mean_size": 14.9}}}, {"quantity": "the threshold at 0 K of dissociative attachment, with the electron on what remains, in eV", "methods_and_checks": ["A threshold is the least energy that an electron has to bring for the parts at rest, with no barrier or resonance calculated, and a negative one means that the step gives out energy. Single points in PySCF, in a triple-zeta basis with diffuse functions (quadruple zeta for CCSD(T)), on ωB97X-D3(BJ) structures, with a shared spin–orbit shift and, unless the value is vertical, zero-point energy. A member may never have been made. Each ion has the lowest form that any start reached. Other isomers weren't searched for, and may lie lower. Thresholds of attachment aren't checked against measurements."], "members": [{"member": "e⁻ + TiF2Cl2 → TiFCl2⁻ + F", "note": "ωB97M-V is 0.43 eV from CCSD(T) for this value, so the main value is unsure. CCSD(T) is unsure, since its triples move it by 0.82 eV for this value.", "ωB97M-V": 3.49, "PBE0-D3(BJ)": 3.63, "r²SCAN-D4": 4.26, "B2GP-PLYP-D3(BJ)": 3.83, "CCSD(T)": 3.92}, {"member": "e⁻ + ZrF2Cl2 → ZrFCl2⁻ + F", "note": "The methods disagree on the spin of ZrFCl2⁻: the triplet is lower in r²SCAN-D4, by up to 0.02 eV. The relaxed ZrFCl2⁻ is taken as the singlet in every method.", "ωB97M-V": 5.24, "PBE0-D3(BJ)": 5.3, "r²SCAN-D4": 5.54, "B2GP-PLYP-D3(BJ)": 5.3, "CCSD(T)": 5.23}, {"member": "e⁻ + HfF2Cl2 → HfFCl2⁻ + F", "ωB97M-V": 5.54, "PBE0-D3(BJ)": 5.53, "r²SCAN-D4": 5.78, "B2GP-PLYP-D3(BJ)": 5.55, "CCSD(T)": 5.46}, {"member": "e⁻ + NbF2Cl2 → NbFCl2⁻ + F", "ωB97M-V": 3.8, "PBE0-D3(BJ)": 3.75, "r²SCAN-D4": 4.04, "B2GP-PLYP-D3(BJ)": 3.91, "CCSD(T)": 3.85}, {"member": "e⁻ + TaF2Cl2 → TaFCl2⁻ + F", "ωB97M-V": 4.64, "PBE0-D3(BJ)": 4.66, "r²SCAN-D4": 4.91, "B2GP-PLYP-D3(BJ)": 4.64, "CCSD(T)": 4.52}, {"member": "e⁻ + MoF2Cl2 → MoFCl2⁻ + F", "ωB97M-V": 2.41, "PBE0-D3(BJ)": 2.47, "r²SCAN-D4": 2.84, "B2GP-PLYP-D3(BJ)": 2.54, "CCSD(T)": 2.4}, {"member": "e⁻ + WF2Cl2 → WFCl2⁻ + F", "note": "The triplet of WFCl2⁻ lies too close to its quintet to be sure of its spin.", "ωB97M-V": 3.54, "PBE0-D3(BJ)": 3.46, "r²SCAN-D4": 3.74, "B2GP-PLYP-D3(BJ)": 3.61, "CCSD(T)": 3.42}, {"member": "e⁻ + RuF2Cl2 → RuFCl2⁻ + F", "note": "The methods disagree on the spin of RuF2Cl2: the quintet is lower in PBE0-D3(BJ), r²SCAN-D4 and B2GP-PLYP-D3(BJ), by up to 0.23 eV. The relaxed RuF2Cl2 is taken as the triplet in every method. CCSD(T) is unsure, since its triples move it by 0.72 eV for this value. Its own record has more doubts.", "ωB97M-V": -0.5, "PBE0-D3(BJ)": -0.25, "r²SCAN-D4": 0.27, "B2GP-PLYP-D3(BJ)": -0.32, "CCSD(T)": -0.49}, {"member": "e⁻ + IrF2Cl2 → IrFCl2⁻ + F", "ωB97M-V": -0.15, "PBE0-D3(BJ)": 0.22, "r²SCAN-D4": 0.81, "B2GP-PLYP-D3(BJ)": 0.04, "CCSD(T)": -0.05}, {"member": "e⁻ + CF2Cl2 → CFCl2⁻ + F", "ωB97M-V": 2.88, "PBE0-D3(BJ)": 2.89, "r²SCAN-D4": 2.82, "B2GP-PLYP-D3(BJ)": 2.82, "CCSD(T)": 2.82}, {"member": "e⁻ + SiF2Cl2 → SiFCl2⁻ + F", "ωB97M-V": 3.86, "PBE0-D3(BJ)": 3.8, "r²SCAN-D4": 4.02, "B2GP-PLYP-D3(BJ)": 3.97, "CCSD(T)": 4.04}, {"member": "e⁻ + GeF2Cl2 → GeFCl2⁻ + F", "ωB97M-V": 1.26, "PBE0-D3(BJ)": 1.25, "r²SCAN-D4": 1.37, "B2GP-PLYP-D3(BJ)": 1.37, "CCSD(T)": 1.47}, {"member": "e⁻ + SnF2Cl2 → SnFCl2⁻ + F", "ωB97M-V": 0.48, "PBE0-D3(BJ)": 0.42, "r²SCAN-D4": 0.55, "B2GP-PLYP-D3(BJ)": 0.4, "CCSD(T)": 0.57}], "agreement": {"margin": 0.05, "all methods": {"on_each_member's_sign": {"agree": 11, "disagree": 2}, "on_each_pair's_order": {"agree": 72, "disagree": 3, "too_close_to_tell": 3}}, "PBE0-D3(BJ) against ωB97M-V": {"on_each_member's_sign": {"agree": 12, "disagree": 1}, "on_each_pair's_order": {"agree": 76, "disagree": 0, "too_close_to_tell": 2}, "mean_difference": 0.0492, "mean_absolute_difference_as_percent_of_the_mean_size": 3.1, "mean_absolute_difference_in_changes_between_members_as_percent_of_their_mean_size": 6.1}, "r²SCAN-D4 against ωB97M-V": {"on_each_member's_sign": {"agree": 11, "disagree": 2}, "on_each_pair's_order": {"agree": 72, "disagree": 3, "too_close_to_tell": 3}, "mean_difference": 0.343, "mean_absolute_difference_as_percent_of_the_mean_size": 12.1, "mean_absolute_difference_in_changes_between_members_as_percent_of_their_mean_size": 14.6}, "B2GP-PLYP-D3(BJ) against ωB97M-V": {"on_each_member's_sign": {"agree": 12, "disagree": 0, "too_close_to_tell": 1}, "on_each_pair's_order": {"agree": 77, "disagree": 0, "too_close_to_tell": 1}, "mean_difference": 0.09, "mean_absolute_difference_as_percent_of_the_mean_size": 3.8, "mean_absolute_difference_in_changes_between_members_as_percent_of_their_mean_size": 5.5}, "CCSD(T) against ωB97M-V": {"on_each_member's_sign": {"agree": 12, "disagree": 0, "too_close_to_tell": 1}, "on_each_pair's_order": {"agree": 76, "disagree": 1, "too_close_to_tell": 1}, "mean_difference": 0.0515, "mean_absolute_difference_as_percent_of_the_mean_size": 3.9, "mean_absolute_difference_in_changes_between_members_as_percent_of_their_mean_size": 7.4}}}]}